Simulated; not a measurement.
{"property": "adsorption energy", "adsorbate": "MoO2Cl2", "adsorbate_name": "dichlorodioxomolybdenum", "adsorbate_formula": "Cl2MoO2", "surface": "Ru(0001), with a quarter layer of O in hcp hollows (2×2)", "series": ["Adsorption of compounds of Mo on Ru(0001), with a quarter layer of O in hcp hollows (2×2), changing the ligands", "Adsorption of MoO2Cl2 on metals with adsorbed O, changing the metal, with its usual cover of O", "Adsorption of MoO2Cl2 on the metals, nitrides and oxides that meet in selective deposition, changing the surface", "Adsorption of MoO2Cl2 on Ru(0001), changing how the surface is ended"], "definition": "The energy of the slab with one adsorbate, less those of the relaxed clean slab and the free adsorbate, so that a negative one means binding. It has no zero-point, thermal or spin–orbit term.", "method": "Plane-wave PAW DFT, with a dipole correction and Gaussian smearing of 0.2 eV, extrapolated to none. r²SCAN+rVV10 relaxed the slabs at a cutoff of 570 eV with a shifted 2×2 mesh, and their energies are single points with a shifted 3×3 mesh. rev-vdW-DF2 and vdW-DF2 each relaxed the lowest structure and its references again, with no search of its own (so a looser form may be lower in it) and with the slab scaled to its own lattice, at 510 eV (570 for vdW-DF2). The free adsorbate is in a box, at Γ with 0.01 eV of smearing. The DFT code's cutoffs are the middle of a smooth edge, and its single points have its search for lower electronic states. Its runs with the adsorbate are spin-polarised, with a free moment.", "slab": "The slab was cut from the bulk crystal, with 4 atomic layers. The lowest 2 are held at the bulk's places. Its cell has 64 Ru and 4 O, and one adsorbate on one side, which is 0.99 per nm².", "search": "The learned potential PET-MAD with D3 and another learned potential proposed poses from 208 starts and 72 further moves. DFT took a few steps in 13 trials, and went on to relax 5. The search was for the whole molecule, and didn't look for its reactions, whose products may lie much lower. Starts were put in contact, so a barrier may lie between the gas and a structure here.", "known_errors": "This sort of face wasn't checked against measurements. On others r²SCAN+rVV10 mostly bound small adsorbates too strongly, with mean errors of 23% for atoms, radicals and CO on bare metals, 31% for other molecules there and 41% on bare conducting compounds. Against the RPA on its own structures, on Cu, Ru, Mo and TiN, r²SCAN+rVV10 bound molecules more strongly by 0.42 eV on average (44%, in 38 cases), and atoms and radicals by 0.45 eV (12%, in 17). rev-vdW-DF2 did so by 21% and 13%. In 70 random cases, two searches that were at least as thorough as this one differed by over 0.05 eV in five (by up to 1.2 eV, or about 50%), and in a sixth only one of them found a minimum with the molecule whole. So a lower structure is missed in a few per cent or more. In 25 cases, 1.3 to 2 times the area moved the energy by 0.02 eV on average (1%), and 0.19 at most. On ten metallic faces two more held layers moved CO's and O's energies by 0.06 eV on average (2%), and by 0.13 at most.", "doubts": ["Some of these results are doubtful; see the notes after them."], "adsorption_energy_eV": {"r²SCAN+rVV10": -2.51, "rev-vdW-DF2": -2.01, "vdW-DF2": -1.13}, "agreement": "The 3 functionals agree on the sign. They span 1.38 eV, or 55% of r²SCAN+rVV10's value.", "lower_product_from_another_start": {"about": "So in r²SCAN+rVV10 the whole adsorbate is at best metastable. The barrier to this wasn't calculated and may be high, and other products may lie lower.", "spin": "Unlike the main structure, this one was calculated without spin, and wasn't tested for a magnetic state.", "binding": "It is split into ClMoO2 (bonded to the surface's O and Ru) and Cl (bonded to the surface's Ru). Within the adsorbate 1 Mo–Cl bond opened. Within the slab 1 Ru–O bond opened.", "energy_from_the_same_zero_eV": {"r²SCAN+rVV10": -2.73, "rev-vdW-DF2": -2.45, "vdW-DF2": -1.84}}, "log10_of_the_desorption_rate_per_s": {"about": "Only an estimate, which takes the binding energy for the barrier. Its prefactor of 1e16 per second is assumed, and could be off by two or three powers of ten. Each 0.1 eV of error in the energy is about another, and r²SCAN+rVV10 mostly binds too strongly, so the true rate is probably higher, and may lie outside the range. A reaction may come first.", "150 °C": {"r²SCAN+rVV10": -14, "range_over_the_functionals": [-14, 3]}, "300 °C": {"r²SCAN+rVV10": -6, "range_over_the_functionals": [-6, 6]}}, "in_r²SCAN+rVV10": {"geometry": {"about": "A bond here is a distance within 0.4 Å of the sum of two covalent radii, or 0.3 Å with H.", "binding": "Its Mo is bonded to 1 O of the surface; 2 of its Cl are each bonded to 1 Ru of the surface; 1 of its O is bonded to 2 Ru of the surface.", "bonds_to_the_surface": {"adsorbate Mo (which had bonds to 2 Cl and 2 O) to surface O (which had bonds to 3 Ru)": {"ang": [2.01], "bond_index_ICOBI": [0.61]}, "adsorbate Cl (which had bonds to 1 Mo) to surface Ru": {"ang": [2.43, 2.43], "bond_index_ICOBI": [0.33, 0.33]}, "adsorbate O (which had bonds to 1 Mo) to surface Ru (which had 1 O among its neighbours)": {"ang": [2.16, 2.16], "bond_index_ICOBI": [0.31, 0.31]}}, "height_of_its_lowest_O_over_the_outermost_O_ang": 0.55, "its_most_changed_bonds_free_and_adsorbed_ang": {"Mo–O": [[1.675, 1.914], [1.675, 1.673]], "Mo–Cl": [[2.249, 2.479], [2.249, 2.475]]}, "largest_move_in_the_slab_but_for_H_ang": {"O": 0.3}, "shortest_distance_to_its_periodic_images_ang": 5.86}, "parts_of_the_energy_eV": {"straining_the_slab": 0.86, "straining_the_adsorbate": 3.15, "between_its_periodic_images_without_the_slab": -0.01, "joining_the_two_in_those_shapes": -6.51}, "rVV10's_term_within_the_whole_eV": -0.74, "bader_charges_e": {"net_on_the_adsorbate's_atoms": -0.5, "at_its_closest_bonds_before_and_after": {"adsorbate Mo (which had bonds to 2 Cl and 2 O)": [2.46, 2.29], "surface O (which had bonds to 3 Ru)": [-0.93, -1.05], "adsorbate Cl (which had bonds to 1 Mo)": [-0.48, -0.52], "surface Ru": [-0.01, 0.13]}}, "dipole_of_the_free_adsorbate_debye": 1.22, "work_function_clean_and_covered_eV": [5.29, 5.71], "d_band_centre_of_the_clean_site_from_the_fermi_level_eV": {"Ru": -1.64}, "moments_muB": {"free_adsorbate": 0.0, "clean_slab": 0.0, "slab_with_the_adsorbate": 0.67, "of_which_on_the_adsorbate_by_hirshfeld": 0.73, "largest_on_an_atom_of_the_slab": {"Ru": -0.03}}, "vibrations": {"about": "Harmonic and unscaled. The slab is fixed but for atoms bonded to the adsorbate (unless 6.5 or more times as heavy as their partner), so some modes are partly the slab's. The zero-point change is with all of it fixed. The adsorbed list has only modes with over 12% of their kinetic energy on the adsorbate, so it may lack the Mo–O stretching against the surface, in which mostly the slab's lighter atom moves. Modes against the surface are rough, and those under 100 cm⁻¹ aren't listed.", "free_per_cm": [1036, 1007, 458, 440, 344, 240, 207, 177, 117], "adsorbed_per_cm": [998, 538, 464, 377, 298, 275, 267, 255, 248, 199, 198, 191, 186, 182, 173, 156, 129, 124, 117, 104], "change_of_zero_point_energy_on_adsorption_eV": 0.0}, "other_relaxed_structures": [{"binding": "Its Mo is bonded to 1 O of the surface; 2 of its Cl are each bonded to 1 Ru of the surface; 1 of its O is bonded to 3 Ru of the surface.", "closest_bonds": ["adsorbate Mo (which had bonds to 2 Cl and 2 O) to surface O (which had bonds to 3 Ru), 1.98 Å", "adsorbate Cl (which had bonds to 1 Mo) to surface Ru, 2.43 Å"], "spin": "Unlike the main structure, this one was calculated without spin, and wasn't tested for a magnetic state.", "energy_from_the_same_zero_eV": -2.38}], "structure": {"about": "In Å, from the slab's nearest atom, with z along the outward normal.", "cell_ang": [[10.788, 0.0, 0.0], [-5.394, 9.343, 0.0], [0.0, 0.0, 28.0]], "adsorbate": ["Mo 0.00 1.64 1.15", "O 0.00 3.38 0.34", "O 0.00 1.55 2.82", "Cl 2.46 1.49 0.97", "Cl -2.47 1.50 0.96"], "nearest_atoms_of_the_slab": ["O 0.00 0.00 0.00", "Ru 1.26 3.73 -1.38", "Ru -1.26 3.72 -1.38", "Ru -2.68 1.42 -1.46", "Ru 2.67 1.41 -1.46", "Ru 0.00 1.37 -1.60", "O 2.74 4.57 -0.28", "O -2.74 4.57 -0.28", "Ru -0.01 6.12 -1.48", "Ru 1.39 -0.94 -1.40", "Ru -1.39 -0.93 -1.41", "O -5.39 -0.15 -0.29", "Ru 4.13 3.72 -1.40", "Ru -4.13 3.73 -1.40", "Ru 3.95 -0.96 -1.40", "Ru -3.96 -0.96 -1.40", "Ru 5.39 1.52 -1.40"]}}, "as_the_other_functionals_relaxed_it": {"rev-vdW-DF2": {"lattice_longer_by_percent": 0.5, "bond_from_its_Mo_to_O_ang": 1.99}, "vdW-DF2": {"lattice_longer_by_percent": 3.6, "bond_from_its_Mo_to_O_ang": 2.03}}, "orbital_levels_from_the_vacuum_eV": {"about": "An empty level within 1.2 eV of the vacuum is left out.", "r²SCAN+rVV10": {"free_adsorbate": {"highest_filled": -8.68, "lowest_empty": -4.51}}}, "notes_on_the_results": {"doubts": ["In vdW-DF2 the lower product moved an atom of the slab by 1.9 Å, against 1.2 in r²SCAN+rVV10, and opened 3 bonds in all, against 2, so that value may be for another structure."]}, "runs_below": "They are those on the slab with its adsorbate, and any that ran out of memory. The references' had like inputs, and are left out with their warnings. The first steps were stopped after six on purpose, which the DFT code can call a failure.", "run_times": ["relaxations with a learned potential, and not DFT, 2 runs (73 atoms): 3 to 31 s each on one shared H100.", "anneals by molecular dynamics, and relaxations with a learned potential, and not DFT (73 atoms): 37 s on one shared H100.", "search for poses with the learned potential PET-MAD-S 1.6.0 and D3 (73 atoms): 523 s on 16 vCPUs (AMD EPYC).", "r²SCAN+rVV10 first steps from several poses in the DFT code, 4 runs (73 atoms): 286 to 682 s each on 8 vCPUs (AMD EPYC).", "r²SCAN+rVV10 relaxation, 4 runs (73 atoms): 122 to 359 s each on 8 vCPUs (AMD EPYC).", "r²SCAN+rVV10 forces at displaced structures, for vibrations, in the DFT code (73 atoms): 2,906 s on 8 vCPUs (AMD EPYC).", "r²SCAN+rVV10 single point, 2 runs (73 atoms): 1,451 to 2,431 s each on 16 vCPUs (AMD EPYC).", "r²SCAN+rVV10 single point, 2 runs (73 atoms): 306 to 378 s each on 8 vCPUs (AMD EPYC).", "rev-vdW-DF2 relaxation, 2 runs (73 atoms): 183 to 388 s each on 8 vCPUs (AMD EPYC).", "rev-vdW-DF2 single point, 2 runs (73 atoms): 83 to 106 s each on 8 vCPUs (AMD EPYC).", "vdW-DF2 relaxation, 2 runs (73 atoms): 308 to 358 s each on 8 vCPUs (AMD EPYC, Intel Xeon).", "vdW-DF2 single point (73 atoms): 345 s on 16 vCPUs (AMD EPYC).", "vdW-DF2 single point (73 atoms): 160 s on 8 vCPUs (Intel Xeon).", "run in the DFT code that needed more memory: 829 s on 8 vCPUs (Intel Xeon).", "r²SCAN+rVV10 forces at displaced structures, for vibrations, in the DFT code (73 atoms): 6,914 s on 16 vCPUs (AMD EPYC)."]}